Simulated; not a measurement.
{"formula": "FePt3Zn", "space_group": "C2/c", "property": "magnetocrystalline anisotropy and orbital moments", "method": {"name": "r²SCAN with spin–orbit coupling, in the projected form, by second variation, summed by tetrahedra", "program": "dft", "known_error": "On 20 ferromagnetic metals in our tests, given their measured structures and orders, it had the measured easy direction for 16 and the anisotropy constant within a factor of two for 10, but another order can reverse its sign. r²SCAN has no unique form for spins that can tilt. On 60 random magnets with small cells, in the DFT code but with smearing, older PAW data and coarser k-meshes, the spin–orbit part in its multicollinear form, which we trust less, differed from the projected form's by a median of 21%, and had the other sign for 6. In the projected form, second variation came within 10% of self-consistent runs for 56 of the 58 of those that had both."}, "notes": ["The anisotropy field is 2K/M, the magnetic hardness is √(K/μ₀M²), and the bound on the energy product is for a coercivity as large as that field.", "With so heavy an element, second variation can be a third off a self-consistent result.", "The anisotropy is for 0 K, and includes the dipolar energy. We haven't tested the orbital moments against measurements.", "An element's sites are numbered as they come in the structure.", "The remaining notes are on the crystal's structure and ground state.", "r²SCAN puts the magnetic metals Cr, Fe and Co too low in energy beside many of their compounds, so one that has been made can seem unstable, most of all where that element is among its competing phases.", "r²SCAN can give a metal moments that are too large, or that the real one lacks, and can choose the wrong order."], "structure": {"cell": {"a": 4.529, "b": 14.481, "c": 4.532, "beta": 103.88}, "sites": [["Fe", "4e", 0, 0.1469, 0.25], ["Pt", "4e", 0, 0.5599, 0.25], ["Pt", "4e", 0, 0.7504, 0.25], ["Pt", "4e", 0, 0.9425, 0.25], ["Zn", "4e", 0, 0.3495, 0.25]], "relaxed_in": "r²SCAN", "starting_structure": "a calculated one from the Alexandria database"}, "values": {"anisotropy_constant_MJ_per_m3": 1.94, "anisotropy_energy_meV_per_magnetic_atom": 0.88, "easy_axis": "b", "hard_axis": "[1 0 −3]", "direction_is_clear_of_the_k_point_error": true, "anisotropy_field_T": 7.7, "magnetic_hardness_parameter": 2.46, "bound_on_the_energy_product_kJ_per_m3": 81, "spin_magnetisation_T": 0.64, "orbital_moments_μB": {"spins along b": {"Fe": 0.083, "Pt1": 0.059, "Pt2": 0.058, "Pt3": 0.04}, "spins along [1 0 0.53]": {"Fe": 0.053, "Pt1": 0.05, "Pt2": 0.058, "Pt3": 0.044}}}, "ground_state": {"method": "r²SCAN", "program": "dft", "energy_above_hull_meV_per_atom": 52, "magnetic_order": "ferromagnetic"}, "notes_on_the_results": {"notes": ["Spin–orbit coupling is added to the collinear state by second variation. In r²SCAN the spin moments within atomic spheres are Fe 3.40, Pt1 0.23, Pt2 0.27, Pt3 0.19 μB.", "The easiest direction is b. Spins along [1 0 0.53] cost 0.88 meV per magnetic atom more, and along [1 0 −3], the hardest, 2.52. The barrier between the first two is K = 1.94 MJ/m³, to within about 0.12 from the k-points and how they are summed.", "In meV per magnetic atom, the energy along [1 0 0.53] less that along b is made of +0.84 from spin–orbit coupling in second variation with smearing, +0.04 from removing the smearing and +0.00 from the dipolar fields between the atoms (without a sample's shape). Half the change in each element's spin–orbit energy is Fe +0.45, Pt +0.62, Zn +0.01. That splits what two elements cause together equally between them, and would add up to the first part if second order were exact.", "Orbital moments are means over a site's atoms, projected on orthogonalised (Löwdin) atomic orbitals, in second variation, and positive where parallel to the atom's spin.", "The dipolar part is summed over the spin density of the run without spin–orbit coupling. It leaves out each atom's field on itself, taking an atom to be all the points that lie nearest to it.", "In its projected form, r²SCAN sees the spin density only along the direction that is being tested, so a tilt of the spins away from that direction has no exchange field.", "The finest k-mesh has 8,640 points. The directions' energies are summed on it by tetrahedra, which have no smearing but converge more slowly with the k-mesh. The density, the spin and orbital moments and the elements' shares have a Gaussian smearing of 0.1 eV. The PAW data and the cutoff, of 627 eV, are the defaults of the DFT code."]}, "run_times": {"this_property": ["r²SCAN single point (10 atoms, 320 k-points, spin-polarised): 38 s on 8 vCPUs (Intel Xeon).", "NumPy and SciPy, dipolar sum over the spin density: 5 s on 8 vCPUs (Intel Xeon).", "r²SCAN single point with force-theorem magnetic anisotropy, continued from the converged state, 2 runs (10 atoms, 320 k-points, spin-polarised): 5.8 min (2,560-point k-mesh for the non-self-consistent bands) and 16 min (8,640-point k-mesh for the non-self-consistent bands) on 8 vCPUs (Intel Xeon).", "Together these used 2.9 vCPU-hours."]}}